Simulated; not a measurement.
{"formula": "Ca6SeS5", "space_group": "C2/m", "property": "infrared spectrum", "method": {"name": "r²SCAN, from the harmonic vibrations at Γ and the Born charges", "program": "dft", "known_error": "In our tests of r²SCAN on 200 measured infrared and Raman lines of 41 crystals, half of the frequencies were within 1.6% and nine in ten within 7%, soft ones worst, but no intensity was compared with a measurement."}, "notes": ["By symmetry, the optical modes are 7Ag + 8Bg, seen in Raman spectra alone; and 7Au + 11Bu, seen in infrared spectra alone.", "Only a few kinds of bond are examined in naming a mode's motion, so it may also stretch others.", "The lines are at their harmonic, transverse frequencies. Stability away from Γ wasn't calculated. Intensities are areas, averaged over directions and for a mole of the formula as it's written. A relative one has the largest as 100, and is null where symmetry forbids the line. Brackets give the direction of the field that is absorbed. Only the main shares of the kinetic energy are given.", "The remaining notes are on the crystal's structure and ground state.", "The gap in r²SCAN is typically 20 to 30% too narrow, by our tests."], "caution": "Some of these results are doubtful; see the notes after them.", "structure": {"cell": {"a": 7.027, "b": 12.169, "c": 7.025, "beta": 109.48}, "sites": [["Ca", "4i", 0.2548, 0, 0.7464], ["Ca", "8j", 0.2461, 0.3303, 0.7476], ["Se", "2a", 0, 0, 0], ["S", "2d", 0, 0.5, 0.5], ["S", "4g", 0, 0.3334, 0], ["S", "4h", 0, 0.166, 0.5]], "relaxed_in": "r²SCAN", "starting_structure": "a calculated one from the Alexandria database"}, "values": {"infrared_active_lines": 18, "strongest_line_cm-1": 223, "its_intensity_km_per_mol": 1524, "total_intensity_km_per_mol": 5085, "highest_polar_longitudinal_frequency_cm-1": 339, "lines": [{"frequency_cm-1": 129, "symmetry": "Bu (⊥ b)", "relative_intensity": 2, "raman_active": false, "kinetic_energy": "Se 55%, Ca 37%"}, {"frequency_cm-1": 136, "symmetry": "Bu (⊥ b)", "relative_intensity": 2, "raman_active": false, "kinetic_energy": "Se 57%, Ca 34%"}, {"frequency_cm-1": 138, "symmetry": "Au (∥ b)", "relative_intensity": 2, "raman_active": false, "kinetic_energy": "Se 52%, Ca 40%"}, {"frequency_cm-1": 153, "symmetry": "Bg", "relative_intensity": null, "raman_active": true, "kinetic_energy": "Ca 91%"}, {"frequency_cm-1": 155, "symmetry": "Bu (⊥ b)", "relative_intensity": 0, "raman_active": false, "kinetic_energy": "Ca 84%"}, {"frequency_cm-1": 155, "symmetry": "Ag", "relative_intensity": null, "raman_active": true, "kinetic_energy": "Ca 95%"}, {"frequency_cm-1": 160, "symmetry": "Bg", "relative_intensity": null, "raman_active": true, "kinetic_energy": "Ca 84%, S 16%"}, {"frequency_cm-1": 165, "symmetry": "Bg", "relative_intensity": null, "raman_active": true, "kinetic_energy": "Ca 80%, S 20%"}, {"frequency_cm-1": 166, "symmetry": "Ag", "relative_intensity": null, "raman_active": true, "kinetic_energy": "Ca 88%"}, {"frequency_cm-1": 168, "symmetry": "Bg", "relative_intensity": null, "raman_active": true, "kinetic_energy": "Ca 77%, S 23%"}, {"frequency_cm-1": 171, "symmetry": "Au (∥ b)", "relative_intensity": 0, "raman_active": false, "kinetic_energy": "Ca 60%, Se 23%, S 16%"}, {"frequency_cm-1": 180, "symmetry": "Bu (⊥ b)", "relative_intensity": 0, "raman_active": false, "kinetic_energy": "Ca 42%, S 41%, Se 17%", "motion": "stretches Ca–Se"}, {"frequency_cm-1": 189, "symmetry": "Bu (⊥ b)", "relative_intensity": 1, "raman_active": false, "kinetic_energy": "Ca 58%, S 22%, Se 20%", "motion": "stretches Ca–Se"}, {"frequency_cm-1": 198, "symmetry": "Bu (⊥ b)", "relative_intensity": 5, "raman_active": false, "kinetic_energy": "S 84%", "motion": "stretches Ca–S"}, {"frequency_cm-1": 199, "symmetry": "Au (∥ b)", "relative_intensity": 3, "raman_active": false, "kinetic_energy": "S 72%, Ca 28%"}, {"frequency_cm-1": 208, "symmetry": "Bg", "relative_intensity": null, "raman_active": true, "kinetic_energy": "S 86%", "motion": "stretches Ca–S"}, {"frequency_cm-1": 211, "symmetry": "Ag", "relative_intensity": null, "raman_active": true, "kinetic_energy": "Ca 76%, S 24%"}, {"frequency_cm-1": 213, "symmetry": "Au (∥ b)", "relative_intensity": 15, "raman_active": false, "kinetic_energy": "Ca 65%, S 35%"}, {"frequency_cm-1": 214, "symmetry": "Bg", "relative_intensity": null, "raman_active": true, "kinetic_energy": "S 81%, Ca 19%", "motion": "stretches Ca–S"}, {"frequency_cm-1": 217, "symmetry": "Ag", "relative_intensity": null, "raman_active": true, "kinetic_energy": "Ca 81%, S 19%"}, {"frequency_cm-1": 221, "symmetry": "Bu (⊥ b)", "relative_intensity": 93, "raman_active": false, "kinetic_energy": "S 62%, Ca 38%", "motion": "stretches Ca–S"}, {"frequency_cm-1": 222, "symmetry": "Au (∥ b)", "relative_intensity": 72, "raman_active": false, "kinetic_energy": "Ca 56%, S 44%", "motion": "stretches Ca–S"}, {"frequency_cm-1": 223, "symmetry": "Bu (⊥ b)", "relative_intensity": 100, "raman_active": false, "kinetic_energy": "S 57%, Ca 41%", "motion": "stretches Ca–S"}, {"frequency_cm-1": 231, "symmetry": "Au (∥ b)", "relative_intensity": 0, "raman_active": false, "kinetic_energy": "Ca 64%, S 30%"}, {"frequency_cm-1": 233, "symmetry": "Bu (⊥ b)", "relative_intensity": 2, "raman_active": false, "kinetic_energy": "S 70%, Ca 23%", "motion": "stretches Ca–S"}, {"frequency_cm-1": 235, "symmetry": "Ag", "relative_intensity": null, "raman_active": true, "kinetic_energy": "S 59%, Ca 41%", "motion": "stretches Ca–S"}, {"frequency_cm-1": 237, "symmetry": "Bg", "relative_intensity": null, "raman_active": true, "kinetic_energy": "S 76%, Ca 24%", "motion": "stretches Ca–S"}, {"frequency_cm-1": 241, "symmetry": "Au (∥ b)", "relative_intensity": 18, "raman_active": false, "kinetic_energy": "S 61%, Ca 38%", "motion": "stretches Ca–S"}, {"frequency_cm-1": 245, "symmetry": "Bu (⊥ b)", "relative_intensity": 12, "raman_active": false, "kinetic_energy": "S 75%, Ca 22%", "motion": "stretches Ca–S"}, {"frequency_cm-1": 248, "symmetry": "Ag", "relative_intensity": null, "raman_active": true, "kinetic_energy": "S 80%, Ca 20%", "motion": "stretches Ca–S"}, {"frequency_cm-1": 251, "symmetry": "Bg", "relative_intensity": null, "raman_active": true, "kinetic_energy": "S 88%", "motion": "stretches Ca–S"}, {"frequency_cm-1": 265, "symmetry": "Bu (⊥ b)", "relative_intensity": 5, "raman_active": false, "kinetic_energy": "S 92%", "motion": "stretches Ca–S"}, {"frequency_cm-1": 276, "symmetry": "Ag", "relative_intensity": null, "raman_active": true, "kinetic_energy": "Ca 99%"}]}, "ground_state": {"method": "r²SCAN", "program": "dft", "energy_above_hull_meV_per_atom": 5, "magnetic_order": "none"}, "notes_on_the_results": {"notes": ["The second strongest line, at 221 cm⁻¹, is 93% as strong as the strongest, so a small error could make them change places.", "The Born charges, as means over directions and each element's atoms, are 2.33 for Ca, −2.20 for Se and −2.35 for S."]}, "run_times": {"this_property": ["r²SCAN DFPT Γ-point phonons, permittivity and Born charges with their ground state (12 atoms, 36 k-points, further k-points of its own for the field's response): 42 s on 16 vCPUs (Intel Xeon)."]}}